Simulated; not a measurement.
{"formula": "Bi2Pd3RhO8", "space_group": "P-1", "property": "optical response and colour of a metal", "method": {"name": "r²SCAN", "program": "dft", "known_error": "In our tests on 21 metals, its reflectance near 633 nm missed the measured one by 4 percentage points in the median, but by 19 to 28 in copper, TiN and AuAl₂, and in an earlier test by 38 in VN."}, "notes": ["The spectrum is that of independent particles, without local fields or spin–orbit coupling. The free electrons' damping isn't calculated, but taken as 0.1 eV. The transitions between bands are smeared by 0.1 eV, and their lifetimes, which would smooth peaks and dips, are left out.", "A reflectance is a flat surface's at normal incidence, and the colour is that of its mirror reflection in daylight. They and ε are means over polarisations. The film is free-standing and has that mean ε, and the sunlight is AM1.5G. The sphere is far smaller than the wavelength, and a value for a range is a mean over photon energy.", "The lowest plasmon is taken as the first energy at which ε₁ rises through zero with an ε₂ under 2, or under 5 if that zero is sharp."], "structure": {"cell": {"a": 5.596, "b": 6.06, "c": 6.455, "alpha": 114.63, "beta": 96.45, "gamma": 110.57}, "sites": [["Bi", "2i", 0.3611, 0.2459, 0.6511], ["Pd", "1a", 0, 0, 0], ["Pd", "1d", 0.5, 0, 0], ["Pd", "1g", 0, 0.5, 0.5], ["Rh", "1c", 0, 0.5, 0], ["O", "2i", 0.0169, 0.8642, 0.2393], ["O", "2i", 0.1463, 0.3967, 0.2273], ["O", "2i", 0.3371, 0.861, 0.6471], ["O", "2i", 0.3785, 0.6477, 0.9922]], "relaxed_in": "r²SCAN", "starting_structure": "a guess, made by putting other elements into another crystal's structure, and relaxing or resizing it with learned potentials"}, "values": {"unscreened_plasma_energy_of_free_electrons_eV": 2.15, "least_unscreened_plasma_energy_over_polarisations_eV": 0.73, "polarisation_of_plasmon_and_onset": "in the direction in which the crystal conducts best", "lowest_plasmon_eV": null, "interband_onset_eV": null, "reflectance_percent": {"450 nm": 29, "550 nm": 28, "633 nm": 28, "650 nm": 28}, "permittivity_at_633_nm": {"ε1": 9.0, "ε2": 4.7}, "interband_ε2": {"0.5 eV": 5.3, "0.75 eV": 3.0, "1 eV": 2.6, "1.25 eV": 1.9, "1.5 eV": 2.4, "2 eV": 4.7, "3 eV": 6.7, "5 eV": 9.1}, "colour_CIELAB": {"L*": 60, "a*": 0, "b*": -2, "C*": 2}, "sunlight_absorbed_by_an_opaque_piece_percent": 69, "daylight_through_a_10_nm_film_percent": 56, "width_of_hyperbolic_range_eV": 0.78, "absorption_of_a_small_sphere_in_water_um2_per_um3": {"400 to 700 nm": 8.1, "700 to 1350 nm": 6.8}, "mean_interband_ε2_from_800_to_2500_nm": 2.7}, "ground_state": {"method": "r²SCAN", "program": "dft", "energy_above_hull_meV_per_atom": 0, "magnetic_order": "none"}, "notes_on_the_results": {"notes": ["The free electrons' plasma energy is 2.15 eV (3.5 along a, 1.0 at 48° from c and 0.7 at 28° from b). The plasmon is given for light polarised in the direction in which the crystal conducts best. That polarisation's ε₁ first rises through zero at 1.31 eV, but with an ε₂ of 3.0 that is too damped to count as a plasmon. With such a loss a zero counts only if its width is under a fifth of its energy, and this one's width is 0.41 eV. That polarisation has no plasmon up to 24 eV.", "Up to 8 eV, the mean ε₂ of the transitions between bands has a local peak of 9.3 at 4.8 eV. For light polarised in the direction in which the crystal conducts best, the ε₂ of the transitions between bands is already over 1 at 0.3 eV, the lowest energy that is looked at, so no onset is given.", "At 633 nm, by axis, ε is 4.8 + 3.7i at 7° from a, 9.9 + 4.8i nearly perpendicular to the ac plane and 12 + 5.5i along c. Depending on the polarisation, the reflectance runs from 21 to 34%, a contrast of 13 points.", "Between 0.5 and 5 eV, a small sphere of it in water absorbs with its most prominent peak at 1.15 eV, where its cross-section for each volume is 11 μm² per μm³ and ε is −2.7 + 3.6i for the polarisation that absorbs most. By 5 eV that cross-section has risen further, to 37. The sphere's plasmon needs ε₁ near −3.5 and a small ε₂.", "From 0.3 eV, the lowest energy that is looked at, to 1.08 eV the crystal is hyperbolic: ε₁ is negative for one polarisation and positive for another, and in both larger in size than ε₂. The loss matters least at 0.64 eV, where ε is −26 + 9.2i along a and 11 + 2.9i at 22° from b. Its upper end is set by the negative ε₁, and just beyond it ε is −3.9 + 4.0i along a.", "Correlation, which makes the electrons of a narrow d band heavier, is left out, so the real plasma energies are probably lower. Its free electrons move almost only along one direction. Such a metal often opens a gap by a Peierls distortion, which needs a larger cell or less symmetry than the relaxation allows.", "The remaining notes are on the crystal's structure and ground state.", "The ground state's Fermi level lies about 0.5 eV below a gap of about 0.6 eV, with 1 hole between them for every 14 atoms."]}, "run_times": {"this_property": ["r²SCAN single point with independent-particle optics (14 atoms, 392 k-points, 152 bands, k·p interpolation between the k-points): 2.0 min on 16 vCPUs (AMD EPYC)."]}}